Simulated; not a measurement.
{"formula": "Ti6Pd7Al16", "space_group": "Fm-3m", "property": "orbital make-up of the electronic states", "method": {"name": "r²SCAN, with Löwdin's projections of the states", "program": "our DFT code", "known_error": "In our tests on 61 crystals, our DFT code and VASP agreed within 0.05 eV on a centre and 1 point on a share nine times in ten, but another choice of orbitals often changes a share by 10 to 60% of itself, and typically moves a centre by 0.1 eV, or by 0.3 for an early metal's d and 0.7 for a metal's p."}, "notes": ["Our DFT code projects the states on free atoms' orbitals, made orthogonal by Löwdin's method, and our own script averages over energy, so counts and shares are approximate.", "A shell's centre is the mean energy of the middle 80% of its filled states, over all its element's atoms, and its marks are the means around their 10% and 90% points. Its count includes its share of the bonds, so a formally empty shell has one too.", "Energies are from the Fermi level, and states are counted down to −12 eV, or −17 for Ti 3d and Al 3p. A shell may have gaps between its marks, so its centre is a mean and needn't be a level. Weight in a distant band can pull a mark far out, and the centre too.", "Densities of states are of both spins, and are converged to about 5%, except beside narrow peaks and in dips. Those at the Fermi level are averaged over about 0.1 eV, so beside a steep edge they take in its tail.", "The rest of the states lies in shells that aren't named, such as most elements' outer s, or in no orbital, as between the atoms. Most metals' empty p shells aren't projected on, so their neighbours' counts and shares take in part of that weight."], "structure": {"cell": {"a": 12.151}, "sites": [["Ti", "24e", 0.3252, 0, 0], ["Pd", "4a", 0, 0, 0], ["Pd", "24d", 0, 0.25, 0.25], ["Al", "32f", 0.1203, 0.1203, 0.1203], ["Al", "32f", 0.338, 0.338, 0.338]], "relaxed_in": "r²SCAN", "starting_structure": "a calculated one from the Materials Project"}, "values": {"filled_shells": {"Ti 3d": {"electrons_per_atom": 2.9, "centre_eV": -1.43, "lower_mark_eV": -4.1, "upper_mark_eV": -0.4}, "Pd 4d": {"electrons_per_atom": 9.3, "centre_eV": -4.79, "lower_mark_eV": -6.2, "upper_mark_eV": -3.0}, "Al 3p": {"electrons_per_atom": 2.3, "centre_eV": -3.94, "lower_mark_eV": -8.0, "upper_mark_eV": -1.0}}, "states_at_the_fermi_level_per_eV_per_atom": 0.27, "mean_states_per_eV_per_atom_in_ranges_from_the_fermi_level": {"−1.5 to 0 eV": 0.49, "−0.3 to 0 eV": 0.27, "0 to 0.3 eV": 0.31, "0 to 1.5 eV": 0.59}, "shares_at_the_fermi_level_percent": {"Ti 3d": 49, "Al 3p": 33, "Pd 4d": 7, "the rest": 11}, "states_at_the_fermi_level_per_eV_per_atom_of_its_element": {"Ti 3d": 0.65, "Pd 4d": 0.079, "Al 3p": 0.16}}, "ground_state": {"method": "r²SCAN", "program": "our DFT code", "energy_above_hull_meV_per_atom": 16, "magnetic_order": "none"}, "notes_on_the_results": {"notes": ["Within 1.5 eV of the Fermi level the density of states, per eV and atom and averaged over about 0.1 eV, is highest (1.04) at +0.85 eV. It stays above half of that from +0.58 to +1.33 eV. Within 1.5 eV of the Fermi level it is lowest (0.27) at −0.05 eV."]}, "run_times": {"this_property": ["Our DFT code, r²SCAN single point with density of states (29 atoms, 5×5×5 k-mesh, 10×10×10 k-mesh for the density of states): 26 s on 16 vCPUs (AMD EPYC)."]}}